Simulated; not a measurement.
{"formula": "NpZr2F11", "space_group": "Ibam", "property": "orbital make-up of the electronic states", "method": {"name": "r²SCAN+U (U = 1 eV on Np), with Löwdin's projections of the states", "program": "dft", "known_error": "We haven't tested it with a U on an f shell, and without a U another choice of orbitals often changes a share by 10 to 60% of itself, and typically moves a centre by 0.1 eV, or by 0.3 for an early metal's d and 0.7 for a metal's p."}, "notes": ["The DFT code projects the states on free atoms' orbitals, made orthogonal by Löwdin's method, and our own script averages over energy, so counts and shares are approximate.", "A shell's centre is the mean energy of the middle 80% of its filled states, over all its element's atoms, and its marks are the means around their 10% and 90% points. Its count includes its share of the bonds, so a formally empty shell has one too.", "What a shell has below the lowest energy that is counted, as in the 2s bands of N, O and F, is left out, so its count can be short.", "Energies are from the valence-band top, and states are counted down to −12 eV. A shell may have gaps between its marks, so its centre is a mean and needn't be a level. Weight in a distant band can pull a mark far out, and the centre too.", "The U lowers the filled states of the shell that it acts on and raises the empty ones, so these figures depend on its size.", "In reality the 5f states of Np are much changed by spin–orbit coupling and by correlation, which are left out, so their figures are only a rough guide.", "The shares of the highest filled and the lowest empty state are means over any states that are degenerate with them. Those within 0.3 eV can differ, since a flatter band nearby can outweigh that state.", "The rest of the states lies in shells that aren't named, such as most elements' outer s, or in no orbital, as between the atoms. Most metals' empty p shells aren't projected on, so their neighbours' counts and shares take in part of that weight.", "The d shell of Np is wide enough to take in part of the neighbours' states, so its weight in the filled states can be too high.", "The remaining notes are on the crystal's structure and ground state.", "The ground state's moments on neptunium are the spins alone, without the orbital moments that spin–orbit coupling brings. The real moments on neptunium, and their order, may be quite different, or they may vanish.", "With spin–orbit coupling a gap in r²SCAN+U is usually too narrow, so it needn't be nearer the real one than the gap without.", "r²SCAN+U can choose the wrong magnetic order, or give one to a crystal that really has none."], "caution": "The crystal's structure or ground state is in some doubt; see the notes after the results.", "values": {"filled_shells": {"Np 6d": {"electrons_per_atom": 0.9, "centre_eV": -6.67, "lower_mark_eV": -7.6, "upper_mark_eV": -5.4}, "Np 5f": {"electrons_per_atom": 4.1, "centre_eV": -0.14, "lower_mark_eV": -1.9, "upper_mark_eV": 0.0}, "Zr 4d": {"electrons_per_atom": 1.4, "centre_eV": -7.26, "lower_mark_eV": -8.1, "upper_mark_eV": -6.0}, "F 2p": {"electrons_per_atom": 5.5, "centre_eV": -5.95, "lower_mark_eV": -7.6, "upper_mark_eV": -4.8}}, "shares_within_0.3_eV_of_the_valence_band_top_percent": {"Np 5f": 96, "F 2p": 3, "Zr 4d": 1}, "shares_within_0.3_eV_of_the_conduction_band_bottom_percent": {"Zr 4d": 81, "F 2p": 9, "Np 5f": 3, "Np 6d": 2, "the rest": 4}, "shares_of_the_highest_filled_state_percent": {"Np 5f": 95, "F 2p": 4, "Np 6d": 1}, "shares_of_the_lowest_empty_state_percent": {"Zr 4d": 85, "F 2p": 9, "Np 5f": 1, "the rest": 4}, "other_spins_edge_below_the_valence_band_top_eV": 4.46, "other_spins_edge_above_the_conduction_band_bottom_eV": 0.01, "top_and_bottom_have_opposite_spins": true}, "structure": {"cell": {"a": 7.811, "b": 10.13, "c": 11.032}, "sites": [["Np", "4a", 0, 0, 0.25], ["Zr", "8j", 0.1322, 0.3195, 0], ["F", "4d", 0.5, 0, 0], ["F", "8j", 0.1301, 0.7198, 0], ["F", "16k", 0.1031, 0.186, 0.1362], ["F", "16k", 0.2369, 0.0771, 0.3712]], "relaxed_in": "r²SCAN+U (U = 1 eV on Np)", "starting_structure": "a calculated one from the Alexandria database"}, "ground_state": {"method": "r²SCAN+U", "program": "dft", "energy_above_hull_meV_per_atom": 20, "magnetic_order": "ferromagnetic", "kind_of_order_is_decided_in_this_method": false}, "notes_on_the_results": {"notes": ["The remaining notes are on the crystal's structure and ground state.", "The magnetic order is undecided, since the lowest states are too close to rank with confidence.", "An order of the f orbitals shifts atoms by up to 0.02 Å, which is averaged out in the structure that is given.", "The electrons with a U may settle in several states, and this is the lowest that a search found in this cell."]}, "run_times": {"this_property": ["r²SCAN+U single point with density of states (28 atoms, 4×4×4 k-mesh, 9×9×9 k-mesh for the density of states, spin-polarised): 7.1 min on 16 vCPUs (Intel Xeon)."]}}